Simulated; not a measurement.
{"formula": "PdSb2", "space_group": "Pnnm", "property": "plasma frequency and Fermi velocity", "method": {"name": "r²SCAN", "program": "The DFT code and BoltzTraP2 26.3.1", "known_error": "In our tests on 28 metals, its plasma frequencies missed the measured ones by 13% in the median and were mostly too high, most of all in the magnets Fe and FeSn, at 1.7 and 2.6 times the measured."}, "notes": ["BoltzTraP2 interpolated the bands from 240 irreducible k-points. The sums over the Fermi surface are at 300 K, without spin–orbit coupling. The plasma frequency is Drude's, unscreened. All electrons are taken to have one mean free path λ, which isn't calculated. Correlations that make electrons heavier are left out."], "values": {"plasma_frequency_eV": 4.24, "rms_fermi_velocity_1e5_m_per_s": 6.17, "resistivity_times_mean_free_path_1e-16_ohm_m2": 18.2, "lowest_plasma_frequency_eV": 3.96, "highest_plasma_frequency_eV": 4.66, "resistivity_times_mean_free_path_along_best_axis_1e-16_ohm_m2": 15.7, "resistivity_times_mean_free_path_along_worst_axis_1e-16_ohm_m2": 20.4}, "structure": {"cell": {"a": 5.33, "b": 6.577, "c": 4.095}, "sites": [["Pd", "2a", 0, 0, 0], ["Sb", "4g", 0.2128, 0.3665, 0]], "relaxed_in": "r²SCAN", "starting_structure": "a calculated one from the Alexandria database"}, "ground_state": {"method": "r²SCAN", "program": "dft", "energy_above_hull_meV_per_atom": 0, "magnetic_order": "none"}, "notes_on_the_results": {"notes": ["The plasma frequency is 4.66 eV along c, 4.07 along b and 3.96 along a, with a root mean square of 4.24. On their own k-mesh, these sums have 0.43 states per eV and atom at the Fermi level.", "The resistivity times λ is 15.7 × 10⁻¹⁶ Ω m² along c, 19.0 along b and 20.4 along a, with a harmonic mean of 18.2."]}, "run_times": {"this_property": ["r²SCAN single point with band energies (6 atoms, 320 k-points, bands at 96 k-points): 14 s on 4 vCPUs (AMD EPYC).", "r²SCAN single point with band energies, 2 runs (6 atoms, 320 k-points): 9 s (bands at 240 k-points) and 10 s (bands at 320 k-points) on 16 vCPUs (AMD EPYC).", "BoltzTraP2, band interpolation and Boltzmann transport, 2 runs (6 atoms, 6 bands): 10 s (240 irreducible k-points) and 13 s (96 irreducible k-points) on 4 vCPUs (AMD EPYC).", "Together these used 7.5 vCPU-minutes."]}}